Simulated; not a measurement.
{"formula": "Na11Li5Ba14N6", "space_group": "F-43m", "property": "surface energy and work function", "of": {"face": "(1 0 0)", "terminations": ["Ba, with N at 2.46 Å beneath it as cut", "2 Na, with 2 Li at 0.18 Å, Ba at 0.78 Å, 4 Na at 1.39 Å and 2 Li at 2.59 Å beneath it as cut"]}, "method": {"name": "r²SCAN on a slab", "program": "dft", "known_error": "In our r²SCAN tests, work functions were 0.2 eV too low on average and up to 0.7 (37 faces of 16 crystals), and five elements' mean surface energies within 21% of measurement; compounds' are untested."}, "notes": ["The surface stress is rough: in our test on one face of a metal, it went from 0.8 to 1.9 N/m with the mesh and the thickness.", "The cut isn't flat, but goes round some atoms.", "The cut breaks 6.3 Na–Ba (3.86 to 4.23 Å), 1.3 Na–Li (3.53 Å) and 1.3 Na–Na (3.79 Å) bonds per nm², besides 12.6 Na–Ba (4.40 to 4.50 Å) contacts, for the two new faces together.", "The slab's two sides differ, so its energy and stress are their means, and any pair of numbers is in the order of the terminations.", "The slab is bare and stoichiometric. A learned potential (PET-OMat) chose its cut and starting positions, from which r²SCAN relaxed it, with its middle held. A reconstruction may have been missed, and no other thickness was tried."], "caution": "Some of these results are doubtful; see the notes after them.", "structure": {"cell": {"a": 17.846}, "sites": [["Na", "4a", 0, 0, 0], ["Na", "16e", 0.1723, 0.1723, 0.1723], ["Na", "24g", 0.5093, 0.25, 0.25], ["Li", "4b", 0.5, 0.5, 0.5], ["Li", "16e", 0.8175, 0.8175, 0.8175], ["Ba", "16e", 0.3981, 0.3981, 0.3981], ["Ba", "16e", 0.6024, 0.6024, 0.6024], ["Ba", "24f", 0.2162, 0, 0], ["N", "24f", 0.354, 0, 0]], "relaxed_in": "r²SCAN", "starting_structure": "a calculated one from the Materials Project", "slab": {"atoms": 72, "thickness_A": 17.8, "surface_cell": {"a": 12.62, "b": 12.62, "gamma": 90.0}}}, "values": {"mean_surface_energy_J_per_m2": 0.28, "work_function_eV": [2.39, 2.61], "mean_tensile_surface_stress_averaged_over_directions_N_per_m": 0.1, "outer_atoms_move_out_from_slab_middle_A": [{"Ba": -0.14}, {"Na": -0.29}]}, "ground_state": {"method": "r²SCAN", "program": "dft", "energy_above_hull_meV_per_atom": 31, "magnetic_order": "none"}, "notes_on_the_results": {"notes": ["The atoms of so soft a crystal can stay where the learned potential left them, with forces under the limit, so the outer atoms' moves are unsure.", "Another cut of this face gives 0.25 J/m², as the mean of its two sides.", "The remaining notes are on the crystal's structure and ground state.", "The crystal's relaxation moved far from the starting structure."]}, "run_times": {"this_property": ["The learned potential PET-OMat, first guess at the structure, which DFT may not use (36 atoms): 11 s on 4 vCPUs (AMD EPYC).", "The learned potential PET-OMat, screening and relaxations of candidate slabs, 3 runs (at most 112 atoms): from 60 s (1 face) to 5.9 min (8 faces) on 16 vCPUs, summing to 9.7 min.", "r²SCAN relaxation in a fixed cell, 6 runs (9 k-points, cell with vacuum): from 27 s (36 atoms, 6 steps) to 6.3 min (72 atoms, 8 steps) on 16 vCPUs, summing to 15 min.", "r²SCAN single point, 9 runs: from 21 s (36 atoms, 25 k-points, cell with vacuum) to 9.6 min (36 atoms, 220 k-points) on 16 vCPUs, summing to 30 min.", "Together these used 15 vCPU-hours.", "These runs were for 6 cuts of its faces together."]}}